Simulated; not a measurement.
{"what": "Modifying a surface, as before an etch: O replaced by 2 Br, on bare amorphous Al₂O₃", "coverage": "1 exchange in the cell, which is 0.9 per nm²", "series": "The coverage changes, through 1, 3 and 6 in the cell.", "method": "Plane-wave PAW DFT in our DFT code, with a smooth cutoff centred on 570 eV, a Γ-centred 2×2 mesh, a dipole correction, and Gaussian smearing of 0.02 eV, extrapolated to zero. Slabs and gases were relaxed in r²SCAN+rVV10. RPBE, rev-vdW-DF2 and HSE06 are single points on the r²SCAN+rVV10 structures and lattice, and of those only rev-vdW-DF2 has dispersion. The cell keeps the untreated lattice, so a modified layer can be strained. Energies have no zero-point, thermal or spin–orbit terms, and none is a barrier. Each slab's energy had a search for lower electronic states, spin-polarised ones included (a lighter one in HSE06). Each gas is the lowest of a few shapes, in each functional's own lowest spin, which needn't be the measured ground state.", "starting_surface": "Al₃₆H₆O₅₇, over 110.9 Å². The slab was cut from a glass that the learned potential PET-MAD-S 1.6 quenched from the melt, and that r²SCAN+rVV10 relaxed to zero stress. Its lower part is held, and carries three split water molecules. That potential placed the water, and annealed the slab, and r²SCAN+rVV10 then chose among several forms. This is one patch of 1.1 nm² of one glass, whose sites differ from each other and from other patches'.", "search": "Basin hopping with short anneals, on the learned potentials PET-MAD-XS and PET-MAD-S (1.6), which have no spin, tried 5,242 structures, with the added atoms on the surface, in its bonds and beneath it. The lowest structures with other added elements were also tried here, first on a learned potential. The surface's own atoms could move, but none was added or lost beyond the exchange, which fixes only the net composition. A structure didn't count if a molecule had come off, if two like added atoms had bonded, if one lay among the held atoms, or if it stood over 6 Å above the starting top. DFT calculated 9 of them and relaxed 2, with PET-MAD-S choosing the optimiser's steps. The lowest in this cell needn't be the real surface's form, nor one that it can reach.", "known_errors": "This surface's values haven't been checked against measurements. On elemental metals, r²SCAN+rVV10 overbound 14 measured adatoms by a mean 12% of their bonds (0.41 eV), and RPBE erred by 5%. Against nine measured enthalpies of reactions among main-group gases, the bare electronic energies were off by a mean 2% (0.16 eV) in r²SCAN+rVV10, 8% in RPBE, 5% in rev-vdW-DF2 and 2% in HSE06. Against four of tungsten's fluorides, which also lack spin–orbit coupling, r²SCAN+rVV10 overbound by a mean 7% (0.9 eV). Removal energies haven't been checked against measurements, and aren't etch rates. They can jump by several eV between coverages, with how well the hole heals. Of about 1,600 whose remaining atoms another calculation also reached, a fifth were over 10% lower with the rest in its lowest known form. RPBE's removal energies can be far below the others'. In one test each on Si, TiN and HfO₂, relaxing the slabs in RPBE at its own volume raised them by 1, 5 and 19% (up to 0.65 eV), which closed under a fifth of that difference. A second search, twice as hard and from another seed, ended over 0.05 eV a cell above or below the first in 3 of 78 plain overlayers, and in 33 of 76 rebuilt layers. Those 33 differed by a median 3% of the mean reaction energy (0.04 eV), and four by over 10%. On the same structures and one k-point, VASP differed from our DFT code by a mean 0.7% in both 173 reaction energies (0.01 eV) and 100 removal energies (0.03 eV). Lower structures can still have been missed. A rebuilt layer's shift of levels depends on the structure that its search ended in, which all the methods share. In 76 such layers a second search moved it by a mean 22% (0.24 eV) in r²SCAN+rVV10, and by up to 2 eV, with a change of sign. It moved 78 plain overlayers' shifts by a mean 4%, and seven of those by 0.05 to 0.5 eV.", "lowest_structure_in_r²SCAN+rVV10": "Back bonds broken in the cell, besides those of the atoms that were exchanged: 1. Added atoms that lie beneath a neighbour: 0. New bonds among the surface's own atoms: 2 Al–O.", "reaction_energies_eV (negative is downhill)": [{"reaction": "O(surface) + 2 HBr(g) → 2 Br(surface) + H₂O(g)", "mean_from_the_starting_surface": {"r²SCAN+rVV10": -2.15, "RPBE": -1.61, "rev-vdW-DF2": -1.99, "HSE06": -1.88}, "methods_on_its_sign": "they agree"}, {"reaction": "O(surface) + Br₂(g) → 2 Br(surface) + 1/2 O₂(g)", "mean_from_the_starting_surface": {"r²SCAN+rVV10": -0.71, "RPBE": -0.2, "rev-vdW-DF2": -0.45, "HSE06": -0.35}, "methods_on_its_sign": "they agree"}], "the_modified_layer": {"about": "All in r²SCAN+rVV10, as means over each group. For the surface's own atoms, two numbers are the values before and after the modification. Bonds are judged by distance. A back bond joins two of the starting surface's atoms, other than H and terminal groups, and counts as broken once it's 25% longer or another atom has gone into it. ICOHP (more negative for a stronger covalent bond, and not a bond energy) and the bond order ICOBI come from our DFT code's own, still provisional projection, and compare only between bonds of the same elements. Bader's charges are left out where their basins are in doubt. Löwdin's depend on the projection, and show only trends.", "added_atoms": [{"atoms": "1 Br, bonded to 1 Al", "height_over_those_Å": 2.08, "Bader_charge_e": -0.82, "Löwdin_charge_e": -0.27, "Br–Al": {"length_Å": 2.25, "ICOHP_eV": -7.31, "ICOBI": 0.98}}, {"atoms": "1 Br, bonded to 2 Al", "height_over_those_Å": 1.8, "Bader_charge_e": -0.79, "Löwdin_charge_e": -0.1, "Br–Al": {"length_Å": 2.461, "ICOHP_eV": -4.44, "ICOBI": 0.56}}], "lowest_and_highest_added_atom_over_the_starting_top_Å": [0.53, 1.79], "mean_distance_to_the_nearest_like_added_atom_Å": {"Br": 4.91}, "the_surface's_atoms": [{"atoms": "3 Al, bonded to 1 Br of the added atoms", "rise_Å": -0.06, "Bader_charge_e": [2.57, 2.55], "change_of_Löwdin_charge_e": -0.17, "back_bonds_an_atom": {"before": 4.0, "kept": 3.0, "broken": 0.3, "lost_in_the_exchange": 0.7, "new": {"O": 0.7}}, "kept_back_bonds": {"to": "O", "length_Å": [1.79, 1.796], "ICOHP_eV": [-5.87, -5.61], "ICOBI": [0.55, 0.518]}}], "broken_back_bonds_in_the_cell": 1}, "levels_eV": {"about": "The edges are the highest filled and lowest empty levels on the mesh, from the vacuum over the top face. The whole slab's are often states of its untreated back, so the upper half's take only levels with a third or more of their weight above about the starting slab's middle, and can jump by 1 eV or more as a level crosses that share. They are a thin slab's, which may be surface states, and aren't the bulk's ionisation energy or electron affinity.", "edges": {"r²SCAN+rVV10": {"before": {"whole_slab": [-7.21, -2.87], "upper_half": [-7.21, -2.87]}, "after": {"whole_slab": [-7.38, -3.44], "upper_half": [-7.38, -3.44]}}, "HSE06": {"before": {"whole_slab": [-8.04, -2.64], "upper_half": [-8.04, -2.64]}, "after": {"whole_slab": [-7.93, -3.23], "upper_half": [-7.93, -3.23]}}}, "rise_of_the_vacuum_level_over_the_held_atoms'_potential": {"r²SCAN+rVV10": 0.64, "RPBE": 0.63, "rev-vdW-DF2": 0.58, "HSE06": 0.65}}, "other_structures": {"others_that_r²SCAN+rVV10_relaxed_to_within_0.01_to_0.2_eV_a_cell": 0, "some_with_other_sites_or_bonds (which needn't be the next lowest)": [{"r²SCAN+rVV10_energy_above_this_one_eV_a_cell": 0.22, "added_atoms": "1 Br bonded to 1 Al; 1 Br bonded to 2 Al. Broken bonds of the surface's own: 0."}]}, "structure": {"about": "Relaxed in r²SCAN+rVV10, in Cartesian Å, and without its 57 deepest atoms.", "cell": [[10.363, 0.0, 0.0], [-0.074, 10.699, 0.0], [0.0, 0.0, 30.0]], "added": ["Br 10.12 2.39 13.89", "Br 8.85 6.96 12.62"], "others": ["Al 9.27 2.53 11.81", "O 8.59 4.12 11.38", "O 8.50 1.11 11.22", "Al 7.54 5.53 11.12", "O 0.93 8.08 10.92", "O 5.99 4.62 10.90", "O 3.38 9.90 10.88", "O 3.41 6.71 10.86", "O 3.04 3.91 10.83", "O 6.42 7.02 10.83", "Al 2.61 8.36 10.62", "O 6.27 9.84 10.59", "O 0.55 5.34 10.56", "Al 10.13 6.88 10.51", "O 5.08 1.79 10.47", "O 0.09 2.74 10.43", "Al 5.01 6.03 10.36", "Al 2.28 5.33 10.36", "Al 4.85 0.03 10.33", "Al 7.78 10.68 10.20", "Al 9.63 4.24 9.84", "Al 6.90 8.34 9.83", "Al 3.58 2.65 9.82", "O 8.57 9.07 9.82", "Al 6.04 3.24 9.77", "O 8.61 5.99 9.63", "O 0.85 10.38 9.52", "Al 0.67 1.41 9.51", "O 2.42 1.54 9.18", "O 7.67 3.16 9.15", "Al 10.15 9.11 8.96", "O 2.61 8.55 8.81", "O 4.63 3.49 8.67", "Al 2.59 10.40 8.66", "O 5.19 5.98 8.64", "O 0.10 7.34 8.59", "O 2.43 5.62 8.58", "O 4.45 10.56 8.54", "O 7.29 0.45 8.52", "O 9.83 1.41 8.19", "O 6.34 8.41 8.14"]}, "run_times": ["r²SCAN+rVV10 relaxation of the starting surface in our DFT code, with other functionals' single points (99 atoms): 1,185 s on 16 vCPUs (Intel Xeon).", "r²SCAN+rVV10 relaxations of a gas in our DFT code, with other functionals' single points, 4 runs (2 to 3 atoms): 143 to 800 s each on 8 vCPUs (AMD EPYC).", "relaxations with the treatment undone, on the learned potential PET-MAD-S (1.6): 115 s on 16 vCPUs (AMD EPYC).", "HSE06 single points in our DFT code, from r²SCAN+rVV10's states (99 atoms): 407 s on 32 vCPUs (Intel Xeon).", "basin hopping on the learned potentials PET-MAD-XS and PET-MAD-S (1.6), 2 runs (100 atoms): 818 to 1,292 s each on 16 vCPUs (AMD EPYC, Intel Xeon).", "r²SCAN+rVV10 relaxations of a coverage's candidates in our DFT code, with other functionals' single points (100 atoms): 610 s on 16 vCPUs (AMD EPYC).", "relaxations with a learned potential, and not DFT (100 atoms): 1 s on one shared H100.", "a look for atoms to remove, on the learned potential PET-MAD-S (1.6): 2 s on 16 vCPUs (Intel Xeon).", "HSE06 single points in our DFT code, from r²SCAN+rVV10's states (100 atoms): 28 s on one H100."]}